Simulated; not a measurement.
{"title": "Diffusion of Fe through Al, by vacancies", "series": ["Fe in elemental metals, on the host's site", "Guests in Al, on the host's site"], "method": "Plane-wave PAW DFT in our DFT code, in a neutral periodic cell of the ideal crystal, of fixed size, at 0 K, with no zero-point energy or spin–orbit coupling. The learned potential PET-MAD-S 1.6 proposed starting structures, and gives none of the values. r²SCAN relaxed them with quicker settings: a 2×2×2 k-mesh, a smearing of 0.2 eV, coarser grids, larger cores for a host's late metals, and plane waves that fade out around 390 eV. r²SCAN's energies are single points at those structures, on a 9×9×9 mesh (interpolated from a coarser one) with that cutoff at 510 eV and a search for lower electronic and magnetic states, and are extrapolated from a smearing of 0.1 eV to none. PBEsol, RPBE and optB86b-vdW gave single points on the coarse mesh, with spin only where r²SCAN has moments and with those structures stretched to each one's own lattice, and take r²SCAN's correction for the mesh.", "search": "The potential found 5 forms and tried 30 paths between them. r²SCAN then made 7 relaxations, screened the saddles that could matter by single points, and made 5 climbing-image elastic bands, from bent starts. No saddle's vibrations were calculated. The search allows one vacancy, within 5.1 Å of the guest, and at most one host atom on a wrong site, so it leaves out clusters of vacancies. This is diffusion through the perfect lattice, while in a real film grain boundaries are often much faster.", "definitions": "The migration barrier is the highest saddle of the lowest path found on which the guest can travel without end, over the defect's lowest form. The pair has to travel as a whole, so the vacancy must also get round the guest, or leave it and come back. A binding energy is positive where the two attract. The activation energies are the highest saddle over the lone guest on its site, with and without the cost of making the vacancy, and hold at low temperature while few guests are paired. But where a vacancy costs less than the binding energy, most guests on these sites are paired in equilibrium, so the one with equilibrium vacancies counts from the pair, and equals the migration barrier. Clusters aren't allowed for. A guest that prefers another sort of site has to pay that difference too. A removed host atom joins the host. A relaxation volume is by how much the defect would swell a free crystal, and directions are on the conventional cell's three axes.", "known_errors": "Against measurements, the main method's activation energies were 7% off on average (0.23 eV, and at worst 32% too low, for Pt in Pt) for self-diffusion in 9 metals, and 6% off on average (0.22 eV, and at worst 17% too high, for Al in Zr) for 14 solutes in Ni, W, Ti and Zr. Differences between guests in one host were off by 0.28 eV, which is 74% of their mean size, and 10 of the 11 over 0.3 eV had the right sign. That misses our mark for the differences. The barrier wasn't checked apart from the other terms. In tests, a final mesh 1.6 times as dense moved 9 barriers by 0.01 eV on average (0.4% of their size, and 0.03 eV at most), and 21 vacancies' formation energies by 0.03 eV on average (1.4% of their size, and 0.13 eV at most). Cells of twice the size moved 14 barriers by 0.09 eV on average (3.0% of their size, and 0.39 eV at most), and 12 vacancies' formation energies by 0.07 eV on average (2.3% of their size, and 0.29 eV at most). VASP in our DFT code's place moved 7 barriers by 0.01 eV on average (0.3% of their size, and 0.02 eV at most), and 4 vacancies' formation energies by 0.01 eV on average (0.3% of their size, and 0.02 eV at most). The search can miss a lower path or form. Of 53 routes that a test searched again, twice as hard and with other potentials, 4 ended with a saddle or a resting form over 0.1 eV lower, and 2 with one that much higher, by up to 23% of the barrier. Binding energies are less sure in proportion. The denser mesh moved 7 of them by 0.03 eV on average (9% of their size, and 0.06 eV at most), and the larger cells moved 10 by 0.04 eV (10%, and 0.14 eV at most).", "host": {"name": "Al", "structure": "face-centred cubic", "space_group": "Fm-3m (225)", "r²SCAN lattice constants, Å": [3.995, 3.995, 3.995], "r²SCAN bulk modulus, GPa": 91, "supercell": "108 sites, at least 11.98 Å from their images"}, "values": {"migration barrier, eV": {"r²SCAN": 1.32, "PBEsol": 1.36, "RPBE": 1.17, "optB86b-vdW": 1.26}, "vacancy's formation energy, eV": {"r²SCAN": 0.73, "PBEsol": 0.69, "RPBE": 0.55, "optB86b-vdW": 0.52}, "activation energy with equilibrium vacancies, eV": {"r²SCAN": 2.06, "PBEsol": 2.05, "RPBE": 1.73, "optB86b-vdW": 1.79}, "binding energy of the lowest pair, eV": {"r²SCAN": 0.0, "PBEsol": 0.01, "RPBE": -0.02, "optB86b-vdW": -0.01}, "activation energy at a fixed concentration of vacancies, eV": {"r²SCAN": 1.32, "PBEsol": 1.36, "RPBE": 1.18, "optB86b-vdW": 1.27}, "r²SCAN binding energy of a pair 4.89 Å apart, eV": -0.02, "the path's highest hop that moves the guest": {"in which": "the guest moves 3.09 Å", "its top over the lowest pair, eV": {"r²SCAN": 1.32, "PBEsol": 1.36, "RPBE": 1.17, "optB86b-vdW": 1.26}}, "directions": "That barrier is for travel in all three dimensions.", "agreement": "r²SCAN, PBEsol, RPBE and optB86b-vdW put the migration barrier from 1.17 to 1.36 eV, a spread of 14% of r²SCAN's value."}, "rates": {"about": "Each is log₁₀ of a rate in s⁻¹, as ν exp(−E/kT) with that functional's energy. ν is 3.4 THz, the frequency in a sine-shaped well of the limiting hop's r²SCAN height, length and mass. That leaves out the entropy and the number of equivalent hops, which can add two or more decades, and an error of 0.1 eV is 0.75 decades at 400 °C.", "one pair's passages over the highest saddle": {"100 °C": {"r²SCAN": -5.3, "PBEsol": -5.9, "RPBE": -3.2, "optB86b-vdW": -4.5}, "400 °C": {"r²SCAN": 2.7, "PBEsol": 2.3, "RPBE": 3.8, "optB86b-vdW": 3.1}, "800 °C": {"r²SCAN": 6.3, "PBEsol": 6.1, "RPBE": 7.1, "optB86b-vdW": 6.6}}, "one guest atom's, with equilibrium vacancies": {"100 °C": {"r²SCAN": -15.3, "PBEsol": -15.1, "RPBE": -10.8, "optB86b-vdW": -11.7}, "400 °C": {"r²SCAN": -2.9, "PBEsol": -2.8, "RPBE": -0.4, "optB86b-vdW": -0.9}, "800 °C": {"r²SCAN": 2.9, "PBEsol": 2.9, "RPBE": 4.4, "optB86b-vdW": 4.1}}}, "the lowest form, in r²SCAN": {"form": "The guest is on a site of Al, 0.03 Å from its centre. Empty site: Al (4.0 Å from the guest).", "guest's nearest atoms' distances, Å": {"Al": [2.74, 2.74, 2.74, 2.74, 2.76, 2.76, 2.76, 2.76, 2.78, 2.78, 2.78, 2.78]}, "guest's moment, μB": 2.34, "relaxation volume, Å³": -11.7, "atoms around the guest (x y z from it, Å)": "Al 0.00 -1.95 1.93; Al 1.95 0.00 1.93; Al -1.95 0.00 1.93; Al 0.00 1.95 1.93; Al 1.95 1.95 -0.03; Al 1.95 -1.95 -0.03; Al -1.95 1.95 -0.03; Al -1.95 -1.95 -0.03; Al 0.00 -1.95 -1.98; Al 1.95 0.00 -1.98; Al 0.00 1.95 -1.98; Al -1.95 0.00 -1.98"}, "the highest saddle, in r²SCAN": {"on a hop in which": "the guest moves 3.09 Å", "guest's nearest atoms' distances, Å": {"Al": [2.51, 2.51, 2.51, 2.51, 2.97, 2.97, 2.99, 2.99]}, "guest's moment, μB": 2.73, "relaxation volume, Å³": -6.0, "atoms around the guest (x y z from it, Å)": "Al -0.98 2.09 0.98; Al -0.98 -2.10 0.98; Al 0.99 2.09 -0.99; Al 0.99 -2.09 -0.99; Al -2.84 0.00 0.89; Al -0.89 0.00 2.84; Al 2.85 0.00 -0.90; Al 0.90 0.00 -2.85"}, "path": {"about": "Energies here are r²SCAN's with the quicker settings, over form A, which is the lowest with the final ones. These hops can be repeated without end, and each round advances the guest by 1.41 Å along [1 -1 0] on average.", "forms": {"A": {"energy, eV": 0.0, "form": "The guest is on a site of Al, 0.03 Å from its centre. Empty site: Al (4.0 Å from the guest)."}, "B": {"energy, eV": -0.03, "form": "The guest is on a site of Al, 0.03 Å from its centre. Empty site: Al (4.9 Å from the guest)."}, "C": {"energy, eV": 0.1, "form": "The guest is on a site of Al, 0.13 Å from its centre. Empty site: Al (3.0 Å from the guest)."}}, "hops": [{"from": "B", "to": "A", "in which": "an atom of Al moves 2.72 Å", "top, eV": 0.71}, {"from": "A", "to": "C", "in which": "an atom of Al moves 2.81 Å", "top, eV": 0.96}, {"from": "C", "to": "C", "in which": "the guest moves 3.09 Å", "top, eV": 1.4}, {"from": "C", "to": "A", "in which": "an atom of Al moves 2.81 Å", "top, eV": 0.96}, {"from": "A", "to": "B", "in which": "an atom of Al moves 2.72 Å", "top, eV": 0.71}]}, "run_times": ["r²SCAN relaxation of the perfect supercell, in our DFT code (108 atoms): 19 s on 16 vCPUs (AMD EPYC).", "r²SCAN single points at the full cutoff, on the fine mesh with a search for lower electronic states, and on the coarse mesh, in our DFT code, 6 runs (107 to 108 atoms): 20 to 52 s each on one H100.", "single points in PBEsol, RPBE, optB86b-vdW, in our DFT code, 4 runs (107 to 108 atoms): 8 to 45 s each on one H100.", "relaxations of a reference crystal or molecule in each functional, in our DFT code, 4 runs (1 to 2 atoms): 6 to 23 s each on 8 vCPUs (AMD EPYC, Intel Xeon).", "a search for forms and paths with the learned potential PET-MAD-S 1.6, which only proposes structures (107 atoms): 508 s on 8 vCPUs (AMD EPYC).", "a stretch of the search for the lowest path, which is many r²SCAN relaxations and elastic bands, in our DFT code (107 atoms): 149 s on one H100.", "a search for single sites' forms with the learned potential PET-MAD-S 1.6, which only proposes structures, 2 runs (107 to 108 atoms): 115 to 176 s each on 4 vCPUs (AMD EPYC).", "r²SCAN relaxations of one site, in our DFT code, 2 runs (107 to 108 atoms): 16 to 251 s each on 8 vCPUs (AMD EPYC, Intel Xeon Platinum 8259CL)."]}